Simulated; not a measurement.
{"formula": "La2RhPt7P", "space_group": "Amm2", "property": "relaxed structure and formation energy", "method": {"name": "r²SCAN", "program": "our DFT code", "known_error": "On alloys and other crystals with few anions or none in our tests, it missed measured formation enthalpies by 0.05 eV per atom and volumes by 1.5% on average. Its competing phases and elements may have used any of our builds. Put on one zero, their energies agreed within 0.13 meV per atom in nine of ten, but about one magnetic run in fifty ended in another state."}, "notes": ["A learned potential took the relaxation's first steps, and DFT finished it. No distortion of lower symmetry was looked for, except any that an order of spins or orbitals brings, so the crystal may be unstable against one.", "The values with spin–orbit coupling rest on a further run, with no atom moved. All the others leave it out. In our tests on six compounds, our DFT code and VASP differed by 0.01 eV per atom on average in the coupling's effect on the formation energy.", "The hull is built from a list of measured and predicted phases of these elements, in the same method. Most of those were relaxed by a learned potential and then loosely by DFT, which in a few left the potential's cell as it was.", "In our tests the cohesive energies of 22 transition metals missed by 0.4 eV per atom on average, and a compound carries its elements' errors in proportion.", "The states at the Fermi level are averaged over about 0.1 eV.", "A label such as Pt1 counts that element's sites, in the structure's order.", "The formation energy is relative to double hcp La, fcc Rh, fcc Pt and black P (measured enthalpies usually start from red P or else from white P, which lies higher).", "Our list of phases has no other structure of this formula, so none was compared."], "values": {"formation_energy_eV_per_atom": -0.982, "energy_above_hull_meV_per_atom": 19, "cohesive_energy_eV_per_atom": 6.11, "band_gap_eV": 0.0, "states_at_fermi_level_per_eV_per_atom": 0.42, "unenhanced_sommerfeld_coefficient_mJ_per_K2_per_mol_of_atoms": 0.98, "density_g_per_cm3": 14.55, "volume_Å3_per_atom": 18.43, "magnetic_order": "none", "formation_energy_with_spin_orbit_eV_per_atom": -0.951, "band_gap_with_spin_orbit_eV": 0.0, "states_at_fermi_level_with_spin_orbit_per_eV_per_atom": 0.45, "dimensions_of_bonding": 3, "is_polar": true, "nearest_neighbours_Å": {"Rh–P": 2.18, "Pt–P": 2.27, "Pt–Pt": 2.67, "La–Pt": 3.03}, "neighbours": {"La": "13 Pt at 3.03 to 3.46 Å, 2 Rh at 3.09 Å and 2 P at 3.36 Å", "Rh": "1 P at 2.18 Å, 4 Pt (2 at 2.77 and 2 at 2.93 Å) and 4 La at 3.09 Å", "Pt1": "2 P at 2.46 Å (120° apart), 4 Pt at 2.87 Å, 2 Rh at 2.93 Å and 4 La (2 at 3.43 and 2 at 3.45 Å)", "Pt2": "8 Pt (4 at 2.67, 2 at 2.68 and 2 at 3.21 Å) and 3 La (1 at 3.03, 1 at 3.06 and 1 at 3.13 Å)", "Pt3": "1 P at 2.27 Å, 6 Pt at 2.67 to 2.87 Å, 1 Rh at 2.77 Å and 4 La (2 at 3.45 and 2 at 3.46 Å)", "Pt4": "8 Pt at 2.67 to 2.83 Å and 4 La (2 at 3.35 and 2 at 3.44 Å) [icosahedron]", "P": "1 Rh at 2.18 Å, 4 Pt (2 at 2.27 and 2 at 2.46 Å) and 4 La at 3.36 Å"}, "lowest_mixture_of_other_formulas": [{"formula": "La2Pt8P", "space_group": "Amm2", "share_of_atoms": 0.5, "formation_energy_eV_per_atom": -1.026, "structure_is_by_analogy": true}, {"formula": "La2Pt7", "space_group": "R-3m", "share_of_atoms": 0.241, "formation_energy_eV_per_atom": -0.962, "structure_is_by_analogy": true}, {"formula": "Rh2P", "space_group": "Fm-3m", "share_of_atoms": 0.136, "formation_energy_eV_per_atom": -0.844, "structure_is_from": "the Materials Project"}, {"formula": "La7Pt16", "space_group": "I-42m", "share_of_atoms": 0.123, "formation_energy_eV_per_atom": -1.148, "structure_is_by_analogy": true}], "energy_above_that_mixture_meV_per_atom": 19}, "structure": {"cell": {"a": 4.273, "b": 17.524, "c": 5.416}, "sites": [["La", "4d", 0, 0.1208, 0], ["Rh", "2b", 0.5, 0, 0.1283], ["Pt", "2a", 0, 0, 0.4979], ["Pt", "4d", 0, 0.2006, 0.4969], ["Pt", "4e", 0.5, 0.1091, 0.4979], ["Pt", "4e", 0.5, 0.2481, 0.2414], ["P", "2b", 0.5, 0, 0.725]], "relaxed_in": "r²SCAN", "before_relaxation": {"source": "a calculated one, made by putting other elements into a structure from the Materials Project or the Crystallography Open Database and relaxing it with the learned potential PET-OMat", "space_group": "Amm2", "cell": {"a": 4.292, "b": 17.62, "c": 5.451}, "sites": [["La", "4d", 0, 0.1209, 0], ["Rh", "2b", 0.5, 0, 0.1274], ["Pt", "2a", 0, 0, 0.4972], ["Pt", "4d", 0, 0.2006, 0.4973], ["Pt", "4e", 0.5, 0.1091, 0.4961], ["Pt", "4e", 0.5, 0.2489, 0.2443], ["P", "2b", 0.5, 0, 0.7234]]}}, "notes_on_the_results": {"notes": ["No lower state came from starting with parallel spins."]}, "run_times": {"relaxation_and_ground_state": ["The learned potential PET-MAD, first guess at the structure, which DFT may not use (11 atoms): 14 s on 4 vCPUs (AMD EPYC).", "Our DFT code, r²SCAN single point, 5 runs (11 atoms): from 33 s (48 k-points, spin-polarised) to 88 s (432 k-points) on 4 vCPUs (Intel Xeon), summing to 4.5 min.", "Our DFT code, r²SCAN relaxation, 2 runs (11 atoms): 23 s (224 k-points, 5 steps) and 48 s (432 k-points, 4 steps) on 16 vCPUs (Intel Xeon).", "Our DFT code, r²SCAN single point with band energies (11 atoms, 240 k-points, bands at 182 k-points): 20 s on 16 vCPUs (AMD EPYC).", "Our DFT code, r²SCAN single point with density of states (11 atoms, 96 k-points, 768-point k-mesh for the density of states): 22 s on 16 vCPUs (Intel Xeon).", "Our DFT code, r²SCAN+SOC single point with density of states (11 atoms, 96 k-points, 768-point k-mesh for the density of states): 66 s on 16 vCPUs (Intel Xeon).", "Together these used 67 vCPU-minutes."]}}